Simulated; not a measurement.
{"property": "hyperfine couplings of a paramagnetic defect, as ESR and ENDOR would see them", "host": "hafnon, HfSiO₄", "formula": "HfSiO4", "defect": "La on a site of Hf next to Ti on a site of Hf", "symbol": "La_Hf–Ti_Hf", "charge": 0, "spin_S": "1/2", "method": "Every coupling is calculated by DFT, and not measured, in the plane-wave PAW program VASP 6.6.1 (a patched build), with the tensors as in Szász, Hornos, Marsman and Gali (Phys. Rev. B 88, 075202). Each is under its method's name: the screened hybrid HSE06; DD-PBE0, an unscreened hybrid with a share of 1/ε∞ = 0.269 of exact exchange (with ε∞ from r²SCAN in our DFT code); the meta-GGA r²SCAN; or the GGA PBEsol. With less exact exchange a trapped carrier tends to spread further. The cell has 180 sites, on r²SCAN's lattice from our DFT code, with the Γ point alone, a cutoff of 400 eV and the PAW files Hf_sv, La_GW, O, Si_GW and Ti_sv. The starting structure and the spin came from an earlier search over sites, shapes and spins, in r²SCAN and HSE06 in our DFT code. HSE06 relaxed it at that spin, aiming at forces under 0.05 eV/Å. Each method was then made self-consistent at that one structure and spin, from HSE06's orbitals. The contact term includes VASP's perturbative term for the core's polarisation at O and Ti, which VASP finds with a GGA's potential in every method. It leaves out the frozen core's polarisation at Hf, La and Si. No quadrupole coupling is given for La and Hf, as the field gradient there depends too much on the PAW file or on spin–orbit coupling. The calculation is scalar-relativistic, with no spin–orbit coupling, and so has no g shift and no orbital term. It has no vibrations either. Nuclear spins, moments and abundances are from EasySpin's table, after Stone (IAEA INDC(NDS)-0658 and 0650).", "lab_check": "For nuclei other than transition-metal guests' own, the method passed its check against 73 measured couplings of 45 centres: HSE06's median error in a coupling's size was 7%, with 65 within 30%. DD-PBE0's was 7%, r²SCAN's 10% and PBEsol's 19%. HSE06's median error in 16 measured quadrupole couplings' sizes was 8%, and 58 of 71 centres had the point group of their source's model. Signs weren't checked, and many of the measured values were read from abstracts or from others' tables. Another 8 measured centres have no finished calculation.", "known_error": "In tests in HSE06 on a few centres, the largest coupling of the atom with the most spin changed by up to 7% in a cell twice as large (5 centres, in SiC, AlN, Si₃N₄ and HfO₂), by up to 3% with a higher cutoff and finer grids (9 centres), and by under 1% when relaxed further (10). In the first two of those tests, weaker couplings changed by up to 11% and 6%. All of those were at the Γ point. For five more centres in smaller cells of InGaZnO₄, In₂O₃ and ZnO, three of them at a mean-value point, the higher cutoff and finer grids changed none by over 4%. In narrower gaps the spin reaches further, and the errors are larger: for Se⁺ in Si, in PBEsol, 512 sites on a mesh changed the nearest Si's coupling by about 20%, and a weaker one by over a factor of two. Each PAW file was tested on a few small radicals or free ions, against all-electron X2C in PySCF in the same functional, with the coupling's operator by our own code. Each isotope below has VASP's error in a for the worst test with s-like spin, and for the worst with pure p or d spin, whose a comes from polarisation alone, where there was such a test. Those errors are percentages of the all-electron HSE06 value, and a positive one lies on the side away from zero. With p or d spin, much of r²SCAN's and PBEsol's difference from HSE06 in a is this error in the core's treatment, so b and the atoms' spins compare the functionals more fairly. The field gradients weren't tested in that way. Quadrupole couplings of B, Zn, Ga, Ge and In may be somewhat off. Searching 61 defects again, with three times the random moves, found a lower state at 7 of their 183 stable charges (4%).", "definitions": "Couplings are for H = S·A·I, with the state's whole spin S, and include the sign of the isotope's magnetic moment. The isotropic part a is the contact term. The axial part b is half of the dipolar principal value of largest size, so an axial tensor has a + 2b along its axis and a − b across it. At g = 2, 28.0 MHz splits a line by 1 mT. Vzz is the electric field gradient's principal value of largest size, and η is |Vxx − Vyy|/|Vzz|. In the methods other than HSE06, b and Vzz are from the principal values whose axes lie nearest to HSE06's. An atom's spin is the net spin, in electrons, of all the space that is nearer to it than to any other atom, so a vacancy's is shared among its neighbours. The parts by angular momentum are those within its PAW sphere, which misses much of a diffuse orbital and can take in some of a neighbour's. Places are in Å from the defect's middle. They and the axes are in the Cartesian frame of the primitive cell below. A small v is a vacancy.", "structure_in_HSE06": {"in_words": "One Ti lies on an 8-fold site of Hf, with 7 O at 1.90 to 2.09 Å. One La lies on an 8-fold site of Hf, with 8 O at 2.30 to 2.47 Å. Those two atoms are 3.55 Å apart.", "atoms_as_element_x_y_z_spin": ["Ti -1.55 0.00 0.86 0.00", "La 1.55 0.00 -0.86 0.00", "O 0.31 0.00 1.27 0.00", "O -0.91 0.03 -1.06 0.08", "O -3.60 0.01 0.99 0.01", "O -1.66 -1.20 2.57 0.00", "O -1.62 -2.01 0.30 0.00", "O -1.65 2.02 0.31 0.00", "O -1.66 1.20 2.58 0.00", "O 1.68 -2.26 -0.47 0.00", "O 1.67 2.27 -0.47 0.00", "O 3.87 0.01 -1.22 0.00", "O 1.63 1.29 -2.93 0.00", "O 1.63 -1.28 -2.94 0.00", "O 2.89 0.01 1.20 0.00", "Si -1.63 0.00 3.67 0.00", "O -3.21 -0.28 -1.69 0.58", "O -4.92 -1.18 -2.77 0.33"]}, "spin_on_all_atoms_by_element": {"HSE06": {"Hf": -0.02, "La": 0.0, "O": 1.03, "Si": -0.01, "Ti": -0.01}, "DD-PBE0": {"Hf": -0.02, "La": 0.0, "O": 1.03, "Si": -0.01, "Ti": -0.01}, "r²SCAN": {"Hf": -0.02, "La": 0.01, "O": 1.03, "Si": -0.01, "Ti": 0.0}, "PBEsol": {"Hf": -0.01, "La": 0.01, "O": 1.01, "Si": -0.01, "Ti": 0.0}}, "isotopes": {"¹³⁹La": {"I": "7/2", "γ/2π_MHz/T": 6.061, "Q_barn": 0.2, "natural_abundance_percent": 99.91, "tests_on_radicals": {"with pure d spin": "none", "with s-like spin": {"all_electron_a_in_HSE06_MHz": 2920, "VASP's_error_percent": {"HSE06": -8, "r²SCAN": -11, "PBEsol": -17}}, "VASP's_error_in_b_in_HSE06_percent": -2}}, "⁴⁷Ti": {"I": "5/2", "γ/2π_MHz/T": -2.404, "Q_barn": 0.302, "natural_abundance_percent": 7.44, "tests_on_radicals": {"with pure d spin": {"all_electron_a_in_HSE06_MHz": 54.8, "VASP's_error_percent": {"HSE06": 21, "r²SCAN": -7}}, "with s-like spin": {"all_electron_a_in_HSE06_MHz": -40.1, "VASP's_error_percent": {"HSE06": -18, "r²SCAN": 28, "PBEsol": -20}}, "VASP's_error_in_b_in_HSE06_percent": 6}}, "¹⁷O": {"I": "5/2", "γ/2π_MHz/T": -5.774, "Q_barn": -0.0256, "natural_abundance_percent": 0.038, "tests_on_radicals": {"with s-like spin": {"all_electron_a_in_HSE06_MHz": -275, "VASP's_error_percent": {"HSE06": 3, "r²SCAN": 15, "PBEsol": 6}}, "with pure p spin": {"all_electron_a_in_HSE06_MHz": -58.8, "VASP's_error_percent": {"HSE06": 5, "r²SCAN": 69, "PBEsol": 19}}, "VASP's_error_in_b_in_HSE06_percent": 2}}, "²⁹Si": {"I": "1/2", "γ/2π_MHz/T": -8.465, "natural_abundance_percent": 4.6832, "tests_on_radicals": {"with s-like spin": {"all_electron_a_in_HSE06_MHz": -416, "VASP's_error_percent": {"HSE06": 1, "r²SCAN": -5, "PBEsol": 2}}, "with pure p spin": {"all_electron_a_in_HSE06_MHz": -145, "VASP's_error_percent": {"HSE06": 3, "r²SCAN": -15, "PBEsol": 8}}, "VASP's_error_in_b_in_HSE06_percent": -1}}, "¹⁷⁷Hf": {"I": "7/2", "γ/2π_MHz/T": 1.728, "Q_barn": 3.37, "natural_abundance_percent": 18.6, "tests_on_radicals": {"with pure d spin": "none", "with s-like spin": {"all_electron_a_in_HSE06_MHz": 511, "VASP's_error_percent": {"HSE06": 10, "r²SCAN": 10, "PBEsol": 12}}, "VASP's_error_in_b_in_HSE06_percent": -7}}}, "about_the_shells": "No symmetry was imposed on the runs. The approximate point group has those of the crystal's operations that keep the nearby atoms within 0.07 Å (0.2 Å in a flexible network, if its bonds match), and the main spins and their couplings within 15%, in HSE06 or on a mesh if one was run. Spins and tensors are averaged over it, since the supercell and its k-point often have less symmetry than the defect. Where they split like nuclei by more than that, the group found is too low. A shell is the nuclei of one element that lie about as far from the defect's middle and whose principal values match within about 5% of the largest, by symmetry or by chance. Its values are their mean, and its place, neighbours and axis are those of one of them. Only the defect's own atoms, those with the most spin and the most strongly coupled are given, and none that lies nearly as close to the defect's image in the next cell. The values are for one frozen structure, whose spin can be gathered on fewer atoms than ESR finds. A real centre that hops or tunnels between like distortions shows their average, and one on another of the host's sites may differ.", "approximate_point_group": "C1", "shells": [{"nucleus": "¹³⁹La", "count": 1, "role": "the defect's own", "place_Å": "1.55 0.00 -0.86", "from_the_nearest_atom_with_the_most_spin_Å": 4.84, "neighbours": "8 O at 2.30 to 2.47 Å", "spin_on_each_atom": {"HSE06": 0.004, "DD-PBE0": 0.003, "r²SCAN": 0.005, "PBEsol": 0.006}, "spin_in_its_sphere_in_HSE06": {"p": 0.003}, "isotropic_a_MHz": {"HSE06": 11.5, "DD-PBE0": 11.6, "r²SCAN": 17.4, "PBEsol": 9.15}, "axial_b_MHz": {"HSE06": 6.37, "DD-PBE0": 6.01, "r²SCAN": 9.4, "PBEsol": 12.1}, "principal_values_in_HSE06_MHz": [24.3, 5.19, 5.15], "axis_of_b_in_HSE06": "0.99 0.00 0.15"}, {"nucleus": "⁴⁷Ti", "count": 1, "role": "the defect's own", "place_Å": "-1.55 0.00 0.86", "from_the_nearest_atom_with_the_most_spin_Å": 3.06, "neighbours": "7 O at 1.90 to 2.09 Å", "spin_on_each_atom": {"HSE06": -0.005, "DD-PBE0": -0.005, "r²SCAN": -0.004, "PBEsol": -0.002}, "spin_in_its_sphere_in_HSE06": {"d": -0.004}, "isotropic_a_MHz": {"HSE06": 0.26, "DD-PBE0": 0.29, "r²SCAN": 0.26, "PBEsol": -0.06}, "core's_part_of_a_in_HSE06_MHz": -0.2, "axial_b_MHz": {"HSE06": 0.05, "DD-PBE0": 0.05, "r²SCAN": 0.06, "PBEsol": 0.08}, "principal_values_in_HSE06_MHz": [0.36, 0.23, 0.2], "quadrupole_coupling_eQVzz/h_MHz": {"HSE06": -14.8, "DD-PBE0": -14.8, "r²SCAN": -15.5, "PBEsol": -14.8}, "η_in_HSE06": 0.11}, {"nucleus": "¹⁷O", "count": 1, "role": "the one with the most spin in HSE06", "place_Å": "-3.21 -0.28 -1.69", "neighbours": "1 Si at 1.64 Å and 1 Hf at 2.06 Å", "spin_on_each_atom": {"HSE06": 0.578, "DD-PBE0": 0.588, "r²SCAN": 0.526, "PBEsol": 0.464}, "spin_in_its_sphere_in_HSE06": {"s": 0.012, "p": 0.497}, "isotropic_a_MHz": {"HSE06": -62.4, "DD-PBE0": -63.6, "r²SCAN": -86.9, "PBEsol": -37.1}, "core's_part_of_a_in_HSE06_MHz": 80.3, "axial_b_MHz": {"HSE06": -95.1, "DD-PBE0": -96.8, "r²SCAN": -87.0, "PBEsol": -74.6}, "principal_values_in_HSE06_MHz": [-253, 33.3, 32.2], "axis_of_b_in_HSE06": "0.57 0.37 0.73", "quadrupole_coupling_eQVzz/h_MHz": {"HSE06": -9.26, "DD-PBE0": -9.49, "r²SCAN": -7.99, "PBEsol": -6.53}, "η_in_HSE06": 0.77}, {"nucleus": "¹⁷O", "count": 1, "place_Å": "-4.92 -1.18 -2.77", "from_the_nearest_atom_with_the_most_spin_Å": 2.22, "neighbours": "1 Si at 1.65 Å and 2 Hf at 2.18 to 2.31 Å", "spin_on_each_atom": {"HSE06": 0.328, "DD-PBE0": 0.326, "r²SCAN": 0.324, "PBEsol": 0.314}, "spin_in_its_sphere_in_HSE06": {"s": 0.009, "p": 0.285}, "isotropic_a_MHz": {"HSE06": -54.9, "DD-PBE0": -55.9, "r²SCAN": -65.8, "PBEsol": -36.3}, "core's_part_of_a_in_HSE06_MHz": 46.7, "axial_b_MHz": {"HSE06": -55.4, "DD-PBE0": -55.1, "r²SCAN": -54.1, "PBEsol": -50.5}, "principal_values_in_HSE06_MHz": [-166, 1.14, -0.29], "axis_of_b_in_HSE06": "0.86 0.30 0.41", "quadrupole_coupling_eQVzz/h_MHz": {"HSE06": 3.96, "DD-PBE0": 3.95, "r²SCAN": 3.72, "PBEsol": 3.47}, "η_in_HSE06": 0.76}, {"nucleus": "¹⁷O", "count": 1, "place_Å": "-0.91 0.03 -1.06", "from_the_nearest_atom_with_the_most_spin_Å": 2.4, "neighbours": "1 Si at 1.60 Å, 1 Ti at 2.03 Å and 1 La at 2.47 Å", "spin_on_each_atom": {"HSE06": 0.081, "DD-PBE0": 0.079, "r²SCAN": 0.098, "PBEsol": 0.104}, "spin_in_its_sphere_in_HSE06": {"s": 0.002, "p": 0.074}, "isotropic_a_MHz": {"HSE06": -6.75, "DD-PBE0": -6.95, "r²SCAN": -11.3, "PBEsol": -3.79}, "core's_part_of_a_in_HSE06_MHz": 12.4, "axial_b_MHz": {"HSE06": -14.7, "DD-PBE0": -14.4, "r²SCAN": -17.2, "PBEsol": -17.2}, "principal_values_in_HSE06_MHz": [-36.1, 7.99, 7.89], "axis_of_b_in_HSE06": "1.00 -0.01 -0.03", "quadrupole_coupling_eQVzz/h_MHz": {"HSE06": 4.32, "DD-PBE0": 4.3, "r²SCAN": 4.25, "PBEsol": 4.19}, "η_in_HSE06": 0.68}, {"nucleus": "²⁹Si", "count": 1, "place_Å": "-1.76 -0.05 -2.42", "from_the_nearest_atom_with_the_most_spin_Å": 1.64, "neighbours": "4 O at 1.60 to 1.64 Å", "spin_on_each_atom": {"HSE06": -0.007, "DD-PBE0": -0.007, "r²SCAN": -0.008, "PBEsol": -0.004}, "spin_in_its_sphere_in_HSE06": {"s": -0.003, "p": -0.007, "d": 0.001}, "isotropic_a_MHz": {"HSE06": 25.8, "DD-PBE0": 26.2, "r²SCAN": 25.2, "PBEsol": 20.2}, "axial_b_MHz": {"HSE06": -1.2, "DD-PBE0": -1.21, "r²SCAN": -0.96, "PBEsol": -0.98}, "principal_values_in_HSE06_MHz": [27.3, 26.6, 23.4], "axis_of_b_in_HSE06": "0.91 0.10 -0.41"}, {"nucleus": "¹⁷⁷Hf", "count": 1, "place_Å": "-5.05 0.03 -0.82", "from_the_nearest_atom_with_the_most_spin_Å": 2.06, "neighbours": "8 O at 2.03 to 2.31 Å", "spin_on_each_atom": {"HSE06": -0.013, "DD-PBE0": -0.013, "r²SCAN": -0.011, "PBEsol": -0.009}, "spin_in_its_sphere_in_HSE06": {"p": -0.001, "d": -0.013}, "isotropic_a_MHz": {"HSE06": -16.8, "DD-PBE0": -17.1, "r²SCAN": -15.7, "PBEsol": -12.3}, "axial_b_MHz": {"HSE06": 0.69, "DD-PBE0": 0.71, "r²SCAN": 0.61, "PBEsol": 0.4}, "principal_values_in_HSE06_MHz": [-17.9, -17.1, -15.4], "axis_of_b_in_HSE06": "-0.10 0.87 -0.48"}, {"nucleus": "²⁹Si", "count": 1, "place_Å": "-4.92 0.07 -3.85", "from_the_nearest_atom_with_the_most_spin_Å": 2.79, "neighbours": "4 O at 1.61 to 1.65 Å", "spin_on_each_atom": {"HSE06": -0.004, "DD-PBE0": -0.005, "r²SCAN": -0.004, "PBEsol": -0.002}, "spin_in_its_sphere_in_HSE06": {"s": -0.001, "p": -0.003}, "isotropic_a_MHz": {"HSE06": 12.1, "DD-PBE0": 12.1, "r²SCAN": 12.9, "PBEsol": 10.9}, "axial_b_MHz": {"HSE06": -0.57, "DD-PBE0": -0.56, "r²SCAN": -0.53, "PBEsol": -0.5}, "principal_values_in_HSE06_MHz": [12.9, 12.5, 11.0], "axis_of_b_in_HSE06": "0.32 -0.38 0.87"}], "agreement_between_methods": {"about": "Each is against HSE06. The overlap is 1 − Σ|s − s′|/Σ(|s| + |s′|) over all atoms, and is 1 where their spins are the same. The counts and the mean are over the shells above that have a principal value of 5 MHz or more in HSE06, and the mean is of the changes' sizes, in the principal value whose axis lies nearest to that of HSE06's largest. DD-PBE0 has nearly HSE06's share of exact exchange in this host, so their agreement is little test.", "DD-PBE0": {"overlap_of_the_atoms'_spins": 0.99, "shells_with_the_same_sign_of_a": "7 of 7", "same_strongest_shell": true, "mean_change_in_the_largest_principal_value_percent": 1}, "r²SCAN": {"overlap_of_the_atoms'_spins": 0.95, "shells_with_the_same_sign_of_a": "7 of 7", "same_strongest_shell": true, "mean_change_in_the_largest_principal_value_percent": 14}, "PBEsol": {"overlap_of_the_atoms'_spins": 0.88, "shells_with_the_same_sign_of_a": "7 of 7", "same_strongest_shell": true, "mean_change_in_the_largest_principal_value_percent": 21}}, "host_crystal": {"space_group": "I4_1/amd", "primitive_cell_Å": ["3.2906 3.2906 2.9854", "-3.2906 -3.2906 2.9854", "3.2906 -3.2906 -2.9854"], "supercell_matrix": [[3, 1, 1], [-1, 0, 2], [-2, -3, -2]], "nearest_image_Å": 13.7}, "run_times": ["a rough start in PBEsol or PBEsol+U, an HSE06 relaxation, and the couplings in HSE06 and then in the three other methods, in VASP (180 atoms): 30,596 s on 16 vCPUs (Intel Xeon)."]}